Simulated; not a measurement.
{"formula": "Sc3S2", "space_group": "R-3m", "property": "relaxed structure and formation energy", "method": {"name": "r²SCAN", "program": "dft", "known_error": "On compounds other than oxides and halides in our tests, it missed measured formation enthalpies by 0.06 eV per atom and volumes by 1.6% on average. Its competing phases and elements may have used any of our builds. Put on one zero, their energies agreed within 0.13 meV per atom in nine of ten, but about one magnetic run in fifty ended in another state."}, "notes": ["A learned potential took the relaxation's first steps, and DFT finished it. No distortion of lower symmetry was looked for, except any that an order of spins or orbitals brings, so the crystal may be unstable against one.", "The hull is built from a list of measured and predicted phases of these elements, in the same method. Most of those were relaxed by a learned potential and then loosely by DFT, which in a few left the potential's cell as it was.", "In our tests the cohesive energies of 22 transition metals missed by 0.4 eV per atom on average, and a compound carries its elements' errors in proportion.", "The states at the Fermi level are averaged over about 0.1 eV.", "A label such as Sc1 counts that element's sites, in the structure's order.", "The formation energy is relative to hcp Sc (ferromagnetic in r²SCAN, unlike the real metal; the moments lower that metal by about 40 meV per Sc atom) and orthorhombic S₈.", "Our list of phases has no other structure of this formula, so none was compared."], "caution": "Some of these results are doubtful; see the notes after them.", "values": {"formation_energy_eV_per_atom": -1.69, "energy_above_hull_meV_per_atom": 8, "cohesive_energy_eV_per_atom": 5.29, "band_gap_eV": 0.0, "states_at_fermi_level_per_eV_per_atom": 0.56, "unenhanced_sommerfeld_coefficient_mJ_per_K2_per_mol_of_atoms": 1.31, "density_g_per_cm3": 3.38, "volume_Å3_per_atom": 19.55, "magnetic_order": "ferromagnetic", "kind_of_order_is_decided_in_this_method": true, "net_moment_μB_per_formula_unit": 0.84, "dimensions_of_bonding": 3, "is_polar": false, "nearest_neighbours_Å": {"Sc–S": 2.58}, "neighbours": {"Sc1": "6 S at 2.58 Å and 6 Sc at 3.59 Å [ScS₆ octahedron]", "Sc2": "3 S at 2.59 Å and 9 Sc (3 at 3.31 and 6 at 3.59 Å)", "S": "6 Sc (3 at 2.58 and 3 at 2.59 Å)"}, "lowest_mixture_of_other_formulas": [{"formula": "ScS", "space_group": "P6_3/mmc", "share_of_atoms": 0.8, "formation_energy_eV_per_atom": -2.123, "structure_is_by_analogy": true}, {"formula": "Sc", "share_of_atoms": 0.2}], "energy_above_that_mixture_meV_per_atom": 8}, "structure": {"cell": {"a": 3.587, "c": 26.326}, "sites": [["Sc", "3a", 0, 0, 0], ["Sc", "6c", 0, 0, 0.2157], ["S", "6c", 0, 0, 0.392]], "relaxed_in": "r²SCAN", "before_relaxation": {"source": "a calculated one from the Alexandria database", "space_group": "R-3m", "cell": {"a": 3.591, "c": 26.343}, "sites": [["Sc", "3a", 0, 0, 0], ["Sc", "6c", 0, 0, 0.2153], ["S", "6c", 0, 0, 0.3922]]}}, "notes_on_the_results": {"notes": ["Through its 6 S, Sc1 shares edges with 12 Sc, and corners with 6 Sc (Sc–S–Sc 180°). Through its 3 S, Sc2 shares edges with 3 Sc, and corners with 9 Sc (Sc–S–Sc 88 to 180°).", "The relaxed crystal is itself among the listed phases, one from Alexandria.", "DFT often gives a metal weak moments that the real one lacks, so this one's may not be real."]}, "run_times": {"relaxation_and_ground_state": ["The learned potential PET-MAD, first guess at the structure, which DFT may not use (5 atoms): 12 s on 4 vCPUs (Intel Xeon).", "r²SCAN single point, 10 runs: from 3 s (5 atoms, 432 k-points, light settings) to 23 s (10 atoms, 200 k-points, spin-polarised, light settings) on 4 vCPUs, summing to 1.9 min.", "r²SCAN single point, 5 runs (10 atoms, spin-polarised): from 14 s to 21 s (both of those: 200 k-points, light settings) on 16 vCPUs (AMD EPYC), summing to 81 s.", "r²SCAN relaxation (5 atoms, 432 k-points, spin-polarised, 5 steps): 7 s on 16 vCPUs (AMD EPYC).", "r²SCAN single point (10 atoms, 484 k-points, spin-polarised): 2.0 min on 16 vCPUs (AMD EPYC).", "r²SCAN single point with band energies (5 atoms, 968 k-points, bands at 267 k-points, spin-polarised): 13 s on 16 vCPUs (AMD EPYC).", "Together these used 67 vCPU-minutes."]}}